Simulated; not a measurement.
{"material": "amorphous Zr₀.₉Ga₀.₁O₁.₉₅ on 4H-SiC", "family": "amorphous insulators on GaN and silicon carbide", "design": {"channel": "4H-SiC", "host": "Zr", "guest": "Ga", "share": 0.1, "nitrogen": 0}, "what": "one periodic stack of amorphous Zr₀.₉Ga₀.₁O₁.₉₅ and 4H-SiC(0001), with two interfaces", "formula": "Ga4Zr31C120H24O80Si120", "method": "Quenched from the melt with the learned potential PET-MAD, and partly relaxed in r²SCAN with the channel's inner planes held. The barriers use this stack's line-up, HSE06 edges for the channel, and dielectric-dependent PBE0 edges for the vibrating glass. The channel is two mirrored halves, whose backs are capped with hydrogen and face each other across a gap.", "check_against_measurements": {"summary": "Barriers for holes were compared with 18 photoemission values from three groups, mostly of simple oxides on GaN. A change of insulator within one group's values was 0.63 eV off, against 1.03 eV for predicting no change, but among the metal oxides alone it was hardly better than predicting no change. Barriers for electrons failed the same check (1.6 eV off, no better than no change), and oxynitrides, the interface's own dipole and the other properties are unchecked.", "properties": {"barrier for holes": {"bar": "missed, with an error in a change of 0.63 eV, where 0.5 was allowed and predicting no change gives 1.03", "least_change_taken_as_resolved": "0.65 eV"}}, "failed": {"barrier for electrons": "an error in a change of 1.63 eV, against a bar of 0.50 and 1.60 for predicting no change"}}, "known_limit": "Against 12 measured cases on GaN and SiC, ten of this method's conduction edges were within about 0.8 eV, as often high as low. MgO's was about 3 eV too low, and that of an oxide of Al and Ti 1.5 eV too high. So a change in the barrier for electrons between insulators was no better than predicting none.", "caveats": ["By our own rule, a cell is partly crystallised if its cations' strongest Bragg peak is over half a perfect crystal's. Glassy ones have 0.15 to 0.4 of it, and some lie between.", "The hybrid's gaps of these glasses can miss those of real films by about 2 eV either way. Silica's is 9.9 eV against a measured 8.9 (Afanas'ev and Stesmans, 2000), and MgO's barriers on GaN are 2.3 eV for holes and 0.1 for electrons, against a measured 1.2 and 2.8 (Supardan and colleagues, 2019)."], "quench_ps": 13.8, "partly_crystallised": false, "strongest_bragg_peak_of_the_cations": 0.364, "barriers_ev": {"electrons": 0.081, "holes": 2.428}, "r2scan_gap_at_one_k_point_ev": 2.559, "largest_force_left_ev_angstrom": 0.556, "structure_from_learned_potential": {"lattice_angstrom": [[9.228, 5.328, 0.0], [-9.228, 5.328, 0.0], [0.0, 0.0, 44.919]], "sites_fractional": [["Si", 0.9993, 0.5021, 0.6099], ["Si", 0.1689, 0.8361, 0.6101], ["Si", 0.9976, 0.0007, 0.6101], ["Si", 0.1697, 0.3404, 0.6119], ["Si", 0.3375, 0.6713, 0.6106], ["Si", 0.3363, 0.1708, 0.6117], ["Si", 0.5027, 0.5011, 0.6096], ["Si", 0.665, 0.8378, 0.6113], ["Si", 0.5005, 0.0039, 0.6091], ["Si", 0.6678, 0.3348, 0.6112], ["Si", 0.8316, 0.6642, 0.6092], ["Si", 0.835, 0.1685, 0.612], ["C", 0.1688, 0.6686, 0.5967], ["C", 0.3334, 0.0037, 0.5963], ["C", 0.1669, 0.1694, 0.5983], ["C", 0.3358, 0.5035, 0.5965], ["C", 0.5007, 0.8364, 0.596], ["C", 0.5019, 0.334, 0.5961], ["C", 0.6674, 0.6711, 0.5968], ["C", 0.8329, 0.0021, 0.5967], ["C", 0.6699, 0.1698, 0.5969], ["C", 0.8324, 0.4993, 0.5956], ["C", 0.0, 0.8348, 0.5963], ["C", 0.0008, 0.3346, 0.5971], ["Si", 0.1672, 0.667, 0.5543], ["Si", 0.3332, 0.0009, 0.5542], ["Si", 0.1667, 0.1673, 0.5549], ["Si", 0.3335, 0.5005, 0.5544], ["Si", 0.5001, 0.8334, 0.5541], ["Si", 0.5004, 0.3331, 0.5543], ["Si", 0.6666, 0.6677, 0.5544], ["Si", 0.8331, 0.0004, 0.5544], ["Si", 0.6678, 0.1676, 0.5545], ["Si", 0.8327, 0.4994, 0.5539], ["Si", 1.0, 0.8337, 0.5542], ["Si", 0.9999, 0.3331, 0.5547], ["C", 0.1667, 0.5, 0.5401], ["C", 0.3333, 0.8333, 0.5401], ["C", 0.1667, 1.0, 0.5401], ["C", 0.3333, 0.3333, 0.5401], ["C", 0.5, 0.6667, 0.5401], ["C", 0.5, 0.1667, 0.5401], ["C", 0.6667, 0.5, 0.5401], ["C", 0.8333, 0.8333, 0.5401], ["C", 0.6667, 1.0, 0.5401], ["C", 0.8333, 0.3333, 0.5401], ["C", 0.0, 0.6667, 0.5401], ["C", 0.0, 0.1667, 0.5401], ["Si", 0.1667, 0.5, 0.498], ["Si", 0.3333, 0.8333, 0.498], ["Si", 0.1667, 1.0, 0.498], ["Si", 0.3333, 0.3333, 0.498], ["Si", 0.5, 0.6667, 0.498], ["Si", 0.5, 0.1667, 0.498], ["Si", 0.6667, 0.5, 0.498], ["Si", 0.8333, 0.8333, 0.498], ["Si", 0.6667, 1.0, 0.498], ["Si", 0.8333, 0.3333, 0.498], ["Si", 0.0, 0.6667, 0.498], ["Si", 0.0, 0.1667, 0.498], ["C", 0.1667, 0.6667, 0.4839], ["C", 0.3333, 0.0, 0.4839], ["C", 0.1667, 0.1667, 0.4839], ["C", 0.3333, 0.5, 0.4839], ["C", 0.5, 0.8333, 0.4839], ["C", 0.5, 0.3333, 0.4839], ["C", 0.6667, 0.6667, 0.4839], ["C", 0.8333, 0.0, 0.4839], ["C", 0.6667, 0.1667, 0.4839], ["C", 0.8333, 0.5, 0.4839], ["C", 0.0, 0.8333, 0.4839], ["C", 0.0, 0.3333, 0.4839], ["Si", 0.1667, 0.6667, 0.4419], ["Si", 0.3333, 0.0, 0.4419], ["Si", 0.1667, 0.1667, 0.4419], ["Si", 0.3333, 0.5, 0.4419], ["Si", 0.5, 0.8333, 0.4419], ["Si", 0.5, 0.3333, 0.4419], ["Si", 0.6667, 0.6667, 0.4419], ["Si", 0.8333, 0.0, 0.4419], ["Si", 0.6667, 0.1667, 0.4419], ["Si", 0.8333, 0.5, 0.4419], ["Si", 0.0, 0.8333, 0.4419], ["Si", 0.0, 0.3333, 0.4419], ["C", 1.0, 0.5, 0.428], ["C", 0.1667, 0.8333, 0.428], ["C", 0.0, 0.0, 0.428], ["C", 0.1667, 0.3333, 0.428], ["C", 0.3333, 0.6667, 0.428], ["C", 0.3333, 0.1667, 0.428], ["C", 0.5, 0.5, 0.428], ["C", 0.6667, 0.8333, 0.428], ["C", 0.5, 1.0, 0.428], ["C", 0.6667, 0.3333, 0.428], ["C", 0.8333, 0.6667, 0.428], ["C", 0.8333, 0.1667, 0.428], ["Si", 1.0, 0.5, 0.3859], ["Si", 0.1667, 0.8333, 0.3859], ["Si", 0.0, 0.0, 0.3859], ["Si", 0.1667, 0.3333, 0.3859], ["Si", 0.3333, 0.6667, 0.3859], ["Si", 0.3333, 0.1667, 0.3859], ["Si", 0.5, 0.5, 0.3859], ["Si", 0.6667, 0.8333, 0.3859], ["Si", 0.5, 1.0, 0.3859], ["Si", 0.6667, 0.3333, 0.3859], ["Si", 0.8333, 0.6667, 0.3859], ["Si", 0.8333, 0.1667, 0.3859], ["C", 0.1667, 0.6667, 0.3718], ["C", 0.3333, 0.0, 0.3718], ["C", 0.1667, 0.1667, 0.3718], ["C", 0.3333, 0.5, 0.3718], ["C", 0.5, 0.8333, 0.3718], ["C", 0.5, 0.3333, 0.3718], ["C", 0.6667, 0.6667, 0.3718], ["C", 0.8333, 0.0, 0.3718], ["C", 0.6667, 0.1667, 0.3718], ["C", 0.8333, 0.5, 0.3718], ["C", 0.0, 0.8333, 0.3718], ["C", 0.0, 0.3333, 0.3718], ["H", 0.1667, 0.6667, 0.348], ["H", 0.3333, 0.0, 0.348], ["H", 0.1667, 0.1667, 0.348], ["H", 0.3333, 0.5, 0.348], ["H", 0.5, 0.8333, 0.348], ["H", 0.5, 0.3333, 0.348], ["H", 0.6667, 0.6667, 0.348], ["H", 0.8333, 0.0, 0.348], ["H", 0.6667, 0.1667, 0.348], ["H", 0.8333, 0.5, 0.348], ["H", 0.0, 0.8333, 0.348], ["H", 0.0, 0.3333, 0.348], ["Si", 0.0018, 0.5059, 0.9992], ["Si", 0.1673, 0.8366, 0.0001], ["Si", 0.9997, 0.0059, 0.9991], ["Si", 0.1637, 0.3339, 0.9985], ["Si", 0.3347, 0.6706, 0.0011], ["Si", 0.3379, 0.1703, 0.9992], ["Si", 0.5013, 0.4998, 0.0002], ["Si", 0.6675, 0.8331, 0.9995], ["Si", 0.5012, 0.002, 0.001], ["Si", 0.6704, 0.343, 0.0004], ["Si", 0.8357, 0.671, 0.9985], ["Si", 0.83, 0.1703, 0.9992], ["C", 0.1677, 0.6695, 0.0142], ["C", 0.3339, 0.0026, 0.0138], ["C", 0.1684, 0.1692, 0.0127], ["C", 0.3329, 0.5006, 0.0131], ["C", 0.5027, 0.8349, 0.0143], ["C", 0.5013, 0.3356, 0.0145], ["C", 0.6678, 0.6673, 0.0137], ["C", 0.8323, 0.0031, 0.0134], ["C", 0.6669, 0.1725, 0.0139], ["C", 0.8373, 0.5067, 0.0139], ["C", 0.0002, 0.8384, 0.0131], ["C", 0.999, 0.3363, 0.0131], ["Si", 0.1665, 0.6669, 0.0561], ["Si", 0.3332, 0.0006, 0.0559], ["Si", 0.1668, 0.1669, 0.0554], ["Si", 0.333, 0.4997, 0.0557], ["Si", 0.5008, 0.8335, 0.0562], ["Si", 0.5002, 0.3336, 0.0562], ["Si", 0.6671, 0.6667, 0.0558], ["Si", 0.8331, 0.0005, 0.0557], ["Si", 0.667, 0.168, 0.0559], ["Si", 0.8342, 0.5015, 0.0559], ["Si", 0.9998, 0.8343, 0.0555], ["Si", 0.9997, 0.3339, 0.0555], ["C", 0.1667, 0.5, 0.0699], ["C", 0.3333, 0.8333, 0.0699], ["C", 0.1667, 1.0, 0.0699], ["C", 0.3333, 0.3333, 0.0699], ["C", 0.5, 0.6667, 0.0699], ["C", 0.5, 0.1667, 0.0699], ["C", 0.6667, 0.5, 0.0699], ["C", 0.8333, 0.8333, 0.0699], ["C", 0.6667, 1.0, 0.0699], ["C", 0.8333, 0.3333, 0.0699], ["C", 0.0, 0.6667, 0.0699], ["C", 0.0, 0.1667, 0.0699], ["Si", 0.1667, 0.5, 0.1121], ["Si", 0.3333, 0.8333, 0.1121], ["Si", 0.1667, 1.0, 0.1121], ["Si", 0.3333, 0.3333, 0.1121], ["Si", 0.5, 0.6667, 0.1121], ["Si", 0.5, 0.1667, 0.1121], ["Si", 0.6667, 0.5, 0.1121], ["Si", 0.8333, 0.8333, 0.1121], ["Si", 0.6667, 1.0, 0.1121], ["Si", 0.8333, 0.3333, 0.1121], ["Si", 0.0, 0.6667, 0.1121], ["Si", 0.0, 0.1667, 0.1121], ["C", 0.1667, 0.6667, 0.1261], ["C", 0.3333, 0.0, 0.1261], ["C", 0.1667, 0.1667, 0.1261], ["C", 0.3333, 0.5, 0.1261], ["C", 0.5, 0.8333, 0.1261], ["C", 0.5, 0.3333, 0.1261], ["C", 0.6667, 0.6667, 0.1261], ["C", 0.8333, 0.0, 0.1261], ["C", 0.6667, 0.1667, 0.1261], ["C", 0.8333, 0.5, 0.1261], ["C", 0.0, 0.8333, 0.1261], ["C", 0.0, 0.3333, 0.1261], ["Si", 0.1667, 0.6667, 0.1682], ["Si", 0.3333, 0.0, 0.1682], ["Si", 0.1667, 0.1667, 0.1682], ["Si", 0.3333, 0.5, 0.1682], ["Si", 0.5, 0.8333, 0.1682], ["Si", 0.5, 0.3333, 0.1682], ["Si", 0.6667, 0.6667, 0.1682], ["Si", 0.8333, 0.0, 0.1682], ["Si", 0.6667, 0.1667, 0.1682], ["Si", 0.8333, 0.5, 0.1682], ["Si", 0.0, 0.8333, 0.1682], ["Si", 0.0, 0.3333, 0.1682], ["C", 1.0, 0.5, 0.1821], ["C", 0.1667, 0.8333, 0.1821], ["C", 0.0, 0.0, 0.1821], ["C", 0.1667, 0.3333, 0.1821], ["C", 0.3333, 0.6667, 0.1821], ["C", 0.3333, 0.1667, 0.1821], ["C", 0.5, 0.5, 0.1821], ["C", 0.6667, 0.8333, 0.1821], ["C", 0.5, 1.0, 0.1821], ["C", 0.6667, 0.3333, 0.1821], ["C", 0.8333, 0.6667, 0.1821], ["C", 0.8333, 0.1667, 0.1821], ["Si", 1.0, 0.5, 0.2242], ["Si", 0.1667, 0.8333, 0.2242], ["Si", 0.0, 0.0, 0.2242], ["Si", 0.1667, 0.3333, 0.2242], ["Si", 0.3333, 0.6667, 0.2242], ["Si", 0.3333, 0.1667, 0.2242], ["Si", 0.5, 0.5, 0.2242], ["Si", 0.6667, 0.8333, 0.2242], ["Si", 0.5, 1.0, 0.2242], ["Si", 0.6667, 0.3333, 0.2242], ["Si", 0.8333, 0.6667, 0.2242], ["Si", 0.8333, 0.1667, 0.2242], ["C", 0.1667, 0.6667, 0.2383], ["C", 0.3333, 0.0, 0.2383], ["C", 0.1667, 0.1667, 0.2383], ["C", 0.3333, 0.5, 0.2383], ["C", 0.5, 0.8333, 0.2383], ["C", 0.5, 0.3333, 0.2383], ["C", 0.6667, 0.6667, 0.2383], ["C", 0.8333, 0.0, 0.2383], ["C", 0.6667, 0.1667, 0.2383], ["C", 0.8333, 0.5, 0.2383], ["C", 0.0, 0.8333, 0.2383], ["C", 0.0, 0.3333, 0.2383], ["H", 0.1667, 0.6667, 0.2621], ["H", 0.3333, 0.0, 0.2621], ["H", 0.1667, 0.1667, 0.2621], ["H", 0.3333, 0.5, 0.2621], ["H", 0.5, 0.8333, 0.2621], ["H", 0.5, 0.3333, 0.2621], ["H", 0.6667, 0.6667, 0.2621], ["H", 0.8333, 0.0, 0.2621], ["H", 0.6667, 0.1667, 0.2621], ["H", 0.8333, 0.5, 0.2621], ["H", 0.0, 0.8333, 0.2621], ["H", 0.0, 0.3333, 0.2621], ["O", 0.5829, 0.0184, 0.8797], ["Zr", 0.3822, 0.6528, 0.8321], ["O", 0.3731, 0.1654, 0.8965], ["O", 0.3491, 0.1873, 0.6481], ["Zr", 0.6817, 0.5414, 0.8591], ["O", 0.0017, 0.5194, 0.9625], ["O", 0.5006, 0.4923, 0.9633], ["Zr", 0.6155, 0.0342, 0.9277], ["O", 0.4962, 0.0045, 0.6452], ["O", 0.6454, 0.9342, 0.7063], ["O", 0.4652, 0.0405, 0.7068], ["O", 0.2302, 0.4955, 0.7332], ["Ga", 0.1416, 0.7668, 0.7165], ["O", 0.1665, 0.8289, 0.9641], ["Zr", 0.5032, 0.3127, 0.9327], ["O", 0.274, 0.7264, 0.6994], ["O", 0.9998, 0.4629, 0.766], ["Zr", 0.5457, 0.2564, 0.8053], ["O", 0.245, 0.7333, 0.8093], ["O", 0.1721, 0.0624, 0.7804], ["O", 0.9096, 0.9014, 0.7539], ["O", 0.9837, 0.0107, 0.9618], ["Zr", 0.2628, 0.9394, 0.7926], ["Zr", 0.7591, 0.0511, 0.8093], ["O", 0.5078, 0.9973, 0.9654], ["O", 0.9113, 0.8746, 0.905], ["O", 0.337, 0.6745, 0.9643], ["Zr", 0.6537, 0.8351, 0.7483], ["O", 0.9906, 0.5003, 0.6461], ["O", 0.0286, 0.6103, 0.9051], ["O", 0.5961, 0.6195, 0.7419], ["Zr", 0.3874, 0.0077, 0.875], ["O", 0.4282, 0.4314, 0.9077], ["O", 0.168, 0.1334, 0.8434], ["O", 0.4019, 0.3325, 0.7854], ["O", 0.9747, 0.1261, 0.7115], ["Zr", 0.3758, 0.415, 0.7441], ["O", 0.7141, 0.8275, 0.7929], ["O", 0.577, 0.6529, 0.8567], ["O", 0.753, 0.5172, 0.8096], ["O", 0.5499, 0.8629, 0.8334], ["Ga", 0.8391, 0.8366, 0.9434], ["O", 0.4492, 0.0787, 0.7726], ["O", 0.7216, 0.0539, 0.7631], ["O", 0.7939, 0.0307, 0.9122], ["O", 0.67, 0.453, 0.6996], ["O", 0.453, 0.7773, 0.7582], ["Zr", 0.8596, 0.7598, 0.7884], ["Zr", 0.4697, 0.3489, 0.6765], ["O", 0.5064, 0.3489, 0.846], ["Zr", 0.9992, 0.9304, 0.8658], ["O", 0.2553, 0.6722, 0.8629], ["Zr", 0.1038, 0.0644, 0.7363], ["Zr", 0.9863, 0.187, 0.9322], ["O", 0.9781, 0.9847, 0.648], ["O", 0.1824, 0.3652, 0.648], ["O", 0.9384, 0.3338, 0.9113], ["O", 0.2469, 0.555, 0.9151], ["Zr", 0.8444, 0.4267, 0.6796], ["O", 0.6804, 0.3739, 0.9642], ["Zr", 0.2439, 0.5187, 0.6796], ["Ga", 0.7557, 0.6314, 0.7187], ["O", 0.127, 0.9285, 0.7069], ["Zr", 0.6057, 0.1313, 0.7397], ["O", 0.1628, 0.8391, 0.6465], ["Zr", 0.821, 0.9975, 0.6768], ["Zr", 0.6606, 0.8791, 0.8729], ["O", 0.6719, 0.3378, 0.6484], ["Zr", 0.3098, 0.2936, 0.8727], ["Zr", 0.242, 0.6334, 0.7665], ["O", 0.1444, 0.3189, 0.9623], ["O", 0.5092, 0.4937, 0.6456], ["O", 0.9721, 0.1836, 0.8058], ["O", 0.8371, 0.1581, 0.6491], ["O", 0.0357, 0.4222, 0.6954], ["O", 0.6622, 0.8557, 0.648], ["O", 0.8211, 0.1705, 0.9625], ["O", 0.67, 0.821, 0.9625], ["O", 0.3605, 0.1864, 0.9629], ["Zr", 0.107, 0.4504, 0.881], ["O", 0.3308, 0.2388, 0.7211], ["O", 0.1199, 0.2499, 0.8954], ["Zr", 0.8459, 0.4454, 0.9277], ["O", 0.9835, 0.4781, 0.8501], ["O", 0.3625, 0.894, 0.9136], ["O", 0.1663, 0.8802, 0.8687], ["O", 0.6623, 0.3193, 0.7641], ["O", 0.8403, 0.6813, 0.9617], ["Zr", 0.0784, 0.6871, 0.8444], ["Zr", 0.9905, 0.8154, 0.6695], ["O", 0.8441, 0.9696, 0.8476], ["O", 0.9588, 0.6398, 0.699], ["O", 0.688, 0.188, 0.8163], ["O", 0.3965, 0.4778, 0.6965], ["O", 0.7106, 0.4918, 0.9014], ["O", 0.8556, 0.6322, 0.7543], ["O", 0.7924, 0.2733, 0.7162], ["O", 0.8188, 0.807, 0.6971], ["O", 0.8364, 0.6558, 0.6455], ["O", 0.1848, 0.7898, 0.7561], ["Ga", 0.8349, 0.472, 0.7753], ["O", 0.0464, 0.8137, 0.8099], ["Zr", 0.2005, 0.7177, 0.9329], ["Zr", 0.4368, 0.6007, 0.9332], ["Zr", 0.9986, 0.3169, 0.7332], ["O", 0.3859, 0.0571, 0.8288], ["O", 0.638, 0.2297, 0.9197], ["O", 0.3488, 0.6821, 0.6478], ["O", 0.261, 0.4329, 0.8502], ["Zr", 0.4623, 0.8894, 0.6804], ["O", 0.3012, 0.5191, 0.7945], ["Zr", 0.1821, 0.2474, 0.8032], ["O", 0.554, 0.7751, 0.9103], ["O", 0.8878, 0.715, 0.8541], ["O", 0.1421, 0.2628, 0.7574]]}, "structure_after_r2scan": {"lattice_angstrom": [[9.228, 5.328, 0.0], [-9.228, 5.328, 0.0], [0.0, 0.0, 44.919]], "sites_fractional": [["Si", 0.9967, 0.5, 0.6103], ["Si", 0.1625, 0.8327, 0.611], ["Si", 0.9945, 0.9974, 0.6107], ["Si", 0.1666, 0.3368, 0.6111], ["Si", 0.3347, 0.6668, 0.6108], ["Si", 0.3338, 0.1684, 0.6116], ["Si", 0.5007, 0.4994, 0.6097], ["Si", 0.6639, 0.838, 0.6116], ["Si", 0.4961, 0.9995, 0.6096], ["Si", 0.6651, 0.3327, 0.6108], ["Si", 0.8286, 0.6627, 0.609], ["Si", 0.8329, 0.1706, 0.6105], ["C", 0.1663, 0.667, 0.5975], ["C", 0.3296, 0.0002, 0.5969], ["C", 0.1639, 0.166, 0.5984], ["C", 0.3336, 0.5005, 0.5964], ["C", 0.4981, 0.8336, 0.5962], ["C", 0.4996, 0.3325, 0.596], ["C", 0.6649, 0.6702, 0.5969], ["C", 0.8319, 0.0024, 0.597], ["C", 0.6653, 0.1665, 0.5967], ["C", 0.8306, 0.4981, 0.5957], ["C", 0.9966, 0.833, 0.5962], ["C", 0.9993, 0.3345, 0.5965], ["Si", 0.1668, 0.6668, 0.5546], ["Si", 0.3324, 0.0, 0.5545], ["Si", 0.1661, 0.1663, 0.5549], ["Si", 0.3333, 0.5001, 0.5543], ["Si", 0.4996, 0.8329, 0.5542], ["Si", 0.5, 0.3328, 0.5542], ["Si", 0.6661, 0.6677, 0.5544], ["Si", 0.833, 0.0003, 0.5544], ["Si", 0.6666, 0.1668, 0.5543], ["Si", 0.8325, 0.4992, 0.554], ["Si", 0.9996, 0.8336, 0.5541], ["Si", 0.9998, 0.3334, 0.5543], ["C", 0.1667, 0.5, 0.5401], ["C", 0.3333, 0.8333, 0.5401], ["C", 0.1667, 1.0, 0.5401], ["C", 0.3333, 0.3333, 0.5401], ["C", 0.5, 0.6667, 0.5401], ["C", 0.5, 0.1667, 0.5401], ["C", 0.6667, 0.5, 0.5401], ["C", 0.8333, 0.8333, 0.5401], ["C", 0.6667, 1.0, 0.5401], ["C", 0.8333, 0.3333, 0.5401], ["C", 0.0, 0.6667, 0.5401], ["C", 0.0, 0.1667, 0.5401], ["Si", 0.1667, 0.5, 0.498], ["Si", 0.3333, 0.8333, 0.498], ["Si", 0.1667, 1.0, 0.498], ["Si", 0.3333, 0.3333, 0.498], ["Si", 0.5, 0.6667, 0.498], ["Si", 0.5, 0.1667, 0.498], ["Si", 0.6667, 0.5, 0.498], ["Si", 0.8333, 0.8333, 0.498], ["Si", 0.6667, 1.0, 0.498], ["Si", 0.8333, 0.3333, 0.498], ["Si", 0.0, 0.6667, 0.498], ["Si", 0.0, 0.1667, 0.498], ["C", 0.1667, 0.6667, 0.4839], ["C", 0.3333, 0.0, 0.4839], ["C", 0.1667, 0.1667, 0.4839], ["C", 0.3333, 0.5, 0.4839], ["C", 0.5, 0.8333, 0.4839], ["C", 0.5, 0.3333, 0.4839], ["C", 0.6667, 0.6667, 0.4839], ["C", 0.8333, 0.0, 0.4839], ["C", 0.6667, 0.1667, 0.4839], ["C", 0.8333, 0.5, 0.4839], ["C", 0.0, 0.8333, 0.4839], ["C", 0.0, 0.3333, 0.4839], ["Si", 0.1667, 0.6667, 0.4419], ["Si", 0.3333, 0.0, 0.4419], ["Si", 0.1667, 0.1667, 0.4419], ["Si", 0.3333, 0.5, 0.4419], ["Si", 0.5, 0.8333, 0.4419], ["Si", 0.5, 0.3333, 0.4419], ["Si", 0.6667, 0.6667, 0.4419], ["Si", 0.8333, 0.0, 0.4419], ["Si", 0.6667, 0.1667, 0.4419], ["Si", 0.8333, 0.5, 0.4419], ["Si", 0.0, 0.8333, 0.4419], ["Si", 0.0, 0.3333, 0.4419], ["C", 1.0, 0.5, 0.428], ["C", 0.1667, 0.8333, 0.428], ["C", 0.0, 0.0, 0.428], ["C", 0.1667, 0.3333, 0.428], ["C", 0.3333, 0.6667, 0.428], ["C", 0.3333, 0.1667, 0.428], ["C", 0.5, 0.5, 0.428], ["C", 0.6667, 0.8333, 0.428], ["C", 0.5, 1.0, 0.428], ["C", 0.6667, 0.3333, 0.428], ["C", 0.8333, 0.6667, 0.428], ["C", 0.8333, 0.1667, 0.428], ["Si", 1.0, 0.5, 0.3859], ["Si", 0.1667, 0.8333, 0.3859], ["Si", 0.0, 0.0, 0.3859], ["Si", 0.1667, 0.3333, 0.3859], ["Si", 0.3333, 0.6667, 0.3859], ["Si", 0.3333, 0.1667, 0.3859], ["Si", 0.5, 0.5, 0.3859], ["Si", 0.6667, 0.8333, 0.3859], ["Si", 0.5, 1.0, 0.3859], ["Si", 0.6667, 0.3333, 0.3859], ["Si", 0.8333, 0.6667, 0.3859], ["Si", 0.8333, 0.1667, 0.3859], ["C", 0.1667, 0.6667, 0.3718], ["C", 0.3333, 0.0, 0.3718], ["C", 0.1667, 0.1667, 0.3718], ["C", 0.3333, 0.5, 0.3718], ["C", 0.5, 0.8333, 0.3718], ["C", 0.5, 0.3333, 0.3718], ["C", 0.6667, 0.6667, 0.3718], ["C", 0.8333, 0.0, 0.3718], ["C", 0.6667, 0.1667, 0.3718], ["C", 0.8333, 0.5, 0.3718], ["C", 0.0, 0.8333, 0.3718], ["C", 0.0, 0.3333, 0.3718], ["H", 0.1667, 0.6667, 0.348], ["H", 0.3333, 0.0, 0.348], ["H", 0.1667, 0.1667, 0.348], ["H", 0.3333, 0.5, 0.348], ["H", 0.5, 0.8333, 0.348], ["H", 0.5, 0.3333, 0.348], ["H", 0.6667, 0.6667, 0.348], ["H", 0.8333, 0.0, 0.348], ["H", 0.6667, 0.1667, 0.348], ["H", 0.8333, 0.5, 0.348], ["H", 0.0, 0.8333, 0.348], ["H", 0.0, 0.3333, 0.348], ["Si", 0.0008, 0.4995, 0.9994], ["Si", 0.1672, 0.8302, 0.9988], ["Si", 0.9993, 0.9983, 0.9991], ["Si", 0.1657, 0.3295, 0.999], ["Si", 0.3342, 0.6629, 0.0002], ["Si", 0.3375, 0.1656, 0.9992], ["Si", 0.5013, 0.4968, 0.0009], ["Si", 0.6658, 0.8332, 0.0], ["Si", 0.4994, 0.9977, 0.0009], ["Si", 0.6694, 0.3359, 0.9997], ["Si", 0.8325, 0.6696, 0.9977], ["Si", 0.8328, 0.1668, 0.9993], ["C", 0.1677, 0.6645, 0.0136], ["C", 0.3323, 0.9977, 0.0136], ["C", 0.1679, 0.1642, 0.0126], ["C", 0.3326, 0.496, 0.0136], ["C", 0.4993, 0.8307, 0.0142], ["C", 0.5021, 0.3317, 0.0142], ["C", 0.6668, 0.6668, 0.0136], ["C", 0.8339, 0.0003, 0.0135], ["C", 0.6675, 0.1677, 0.0135], ["C", 0.8352, 0.503, 0.0127], ["C", 0.0008, 0.8331, 0.0126], ["C", 0.0003, 0.3326, 0.0132], ["Si", 0.1668, 0.6662, 0.0557], ["Si", 0.3326, 0.9994, 0.0557], ["Si", 0.1668, 0.1659, 0.0554], ["Si", 0.3328, 0.499, 0.0559], ["Si", 0.4998, 0.8324, 0.0561], ["Si", 0.5004, 0.3327, 0.056], ["Si", 0.6669, 0.6668, 0.0557], ["Si", 0.8335, 0.0001, 0.0557], ["Si", 0.667, 0.1672, 0.0558], ["Si", 0.8337, 0.501, 0.0554], ["Si", 0.0001, 0.8333, 0.0553], ["Si", 1.0, 0.3331, 0.0556], ["C", 0.1667, 0.5, 0.0699], ["C", 0.3333, 0.8333, 0.0699], ["C", 0.1667, 1.0, 0.0699], ["C", 0.3333, 0.3333, 0.0699], ["C", 0.5, 0.6667, 0.0699], ["C", 0.5, 0.1667, 0.0699], ["C", 0.6667, 0.5, 0.0699], ["C", 0.8333, 0.8333, 0.0699], ["C", 0.6667, 1.0, 0.0699], ["C", 0.8333, 0.3333, 0.0699], ["C", 0.0, 0.6667, 0.0699], ["C", 0.0, 0.1667, 0.0699], ["Si", 0.1667, 0.5, 0.1121], ["Si", 0.3333, 0.8333, 0.1121], ["Si", 0.1667, 1.0, 0.1121], ["Si", 0.3333, 0.3333, 0.1121], ["Si", 0.5, 0.6667, 0.1121], ["Si", 0.5, 0.1667, 0.1121], ["Si", 0.6667, 0.5, 0.1121], ["Si", 0.8333, 0.8333, 0.1121], ["Si", 0.6667, 1.0, 0.1121], ["Si", 0.8333, 0.3333, 0.1121], ["Si", 0.0, 0.6667, 0.1121], ["Si", 0.0, 0.1667, 0.1121], ["C", 0.1667, 0.6667, 0.1261], ["C", 0.3333, 0.0, 0.1261], ["C", 0.1667, 0.1667, 0.1261], ["C", 0.3333, 0.5, 0.1261], ["C", 0.5, 0.8333, 0.1261], ["C", 0.5, 0.3333, 0.1261], ["C", 0.6667, 0.6667, 0.1261], ["C", 0.8333, 0.0, 0.1261], ["C", 0.6667, 0.1667, 0.1261], ["C", 0.8333, 0.5, 0.1261], ["C", 0.0, 0.8333, 0.1261], ["C", 0.0, 0.3333, 0.1261], ["Si", 0.1667, 0.6667, 0.1682], ["Si", 0.3333, 0.0, 0.1682], ["Si", 0.1667, 0.1667, 0.1682], ["Si", 0.3333, 0.5, 0.1682], ["Si", 0.5, 0.8333, 0.1682], ["Si", 0.5, 0.3333, 0.1682], ["Si", 0.6667, 0.6667, 0.1682], ["Si", 0.8333, 0.0, 0.1682], ["Si", 0.6667, 0.1667, 0.1682], ["Si", 0.8333, 0.5, 0.1682], ["Si", 0.0, 0.8333, 0.1682], ["Si", 0.0, 0.3333, 0.1682], ["C", 1.0, 0.5, 0.1821], ["C", 0.1667, 0.8333, 0.1821], ["C", 0.0, 0.0, 0.1821], ["C", 0.1667, 0.3333, 0.1821], ["C", 0.3333, 0.6667, 0.1821], ["C", 0.3333, 0.1667, 0.1821], ["C", 0.5, 0.5, 0.1821], ["C", 0.6667, 0.8333, 0.1821], ["C", 0.5, 1.0, 0.1821], ["C", 0.6667, 0.3333, 0.1821], ["C", 0.8333, 0.6667, 0.1821], ["C", 0.8333, 0.1667, 0.1821], ["Si", 1.0, 0.5, 0.2242], ["Si", 0.1667, 0.8333, 0.2242], ["Si", 0.0, 0.0, 0.2242], ["Si", 0.1667, 0.3333, 0.2242], ["Si", 0.3333, 0.6667, 0.2242], ["Si", 0.3333, 0.1667, 0.2242], ["Si", 0.5, 0.5, 0.2242], ["Si", 0.6667, 0.8333, 0.2242], ["Si", 0.5, 1.0, 0.2242], ["Si", 0.6667, 0.3333, 0.2242], ["Si", 0.8333, 0.6667, 0.2242], ["Si", 0.8333, 0.1667, 0.2242], ["C", 0.1667, 0.6667, 0.2383], ["C", 0.3333, 0.0, 0.2383], ["C", 0.1667, 0.1667, 0.2383], ["C", 0.3333, 0.5, 0.2383], ["C", 0.5, 0.8333, 0.2383], ["C", 0.5, 0.3333, 0.2383], ["C", 0.6667, 0.6667, 0.2383], ["C", 0.8333, 0.0, 0.2383], ["C", 0.6667, 0.1667, 0.2383], ["C", 0.8333, 0.5, 0.2383], ["C", 0.0, 0.8333, 0.2383], ["C", 0.0, 0.3333, 0.2383], ["H", 0.1667, 0.6667, 0.2621], ["H", 0.3333, 0.0, 0.2621], ["H", 0.1667, 0.1667, 0.2621], ["H", 0.3333, 0.5, 0.2621], ["H", 0.5, 0.8333, 0.2621], ["H", 0.5, 0.3333, 0.2621], ["H", 0.6667, 0.6667, 0.2621], ["H", 0.8333, 0.0, 0.2621], ["H", 0.6667, 0.1667, 0.2621], ["H", 0.8333, 0.5, 0.2621], ["H", 0.0, 0.8333, 0.2621], ["H", 0.0, 0.3333, 0.2621], ["O", 0.5949, 0.9575, 0.8812], ["Zr", 0.4124, 0.6069, 0.8305], ["O", 0.3706, 0.1052, 0.896], ["O", 0.348, 0.1837, 0.648], ["Zr", 0.6833, 0.4812, 0.8587], ["O", 0.002, 0.5008, 0.9623], ["O", 0.4994, 0.4878, 0.9646], ["Zr", 0.6067, 0.9719, 0.9307], ["O", 0.4893, 0.9939, 0.6458], ["O", 0.6574, 0.9284, 0.7039], ["O", 0.4611, 0.0094, 0.7066], ["O", 0.2269, 0.4698, 0.7348], ["Ga", 0.1378, 0.7432, 0.7158], ["O", 0.1659, 0.8119, 0.9627], ["Zr", 0.5053, 0.2577, 0.9309], ["O", 0.2735, 0.7048, 0.6994], ["O", 0.9745, 0.4219, 0.7663], ["Zr", 0.5423, 0.2122, 0.806], ["O", 0.2574, 0.7042, 0.8066], ["O", 0.1365, 0.9983, 0.7809], ["O", 0.9099, 0.9003, 0.7498], ["O", 0.985, 0.9971, 0.9614], ["Zr", 0.2596, 0.8994, 0.7946], ["Zr", 0.7404, 0.9929, 0.8074], ["O", 0.5028, 0.9916, 0.9651], ["O", 0.8717, 0.8086, 0.8993], ["O", 0.3325, 0.6496, 0.9631], ["Zr", 0.6808, 0.812, 0.7409], ["O", 0.9842, 0.4919, 0.6465], ["O", 0.0133, 0.5694, 0.9067], ["O", 0.5832, 0.5799, 0.741], ["Zr", 0.4002, 0.9529, 0.8755], ["O", 0.4173, 0.3736, 0.9078], ["O", 0.1567, 0.0657, 0.8449], ["O", 0.3807, 0.2798, 0.7874], ["O", 0.9915, 0.1157, 0.7086], ["Zr", 0.3775, 0.3953, 0.7492], ["O", 0.7102, 0.788, 0.7873], ["O", 0.5793, 0.5978, 0.8556], ["O", 0.7256, 0.4282, 0.8139], ["O", 0.5639, 0.817, 0.8336], ["Ga", 0.8227, 0.83, 0.9403], ["O", 0.4382, 0.0368, 0.7722], ["O", 0.7328, 0.0252, 0.7614], ["O", 0.8038, 0.9838, 0.9161], ["O", 0.6708, 0.4215, 0.7009], ["O", 0.4771, 0.7847, 0.7499], ["Zr", 0.9013, 0.7961, 0.7866], ["Zr", 0.4762, 0.3437, 0.6755], ["O", 0.496, 0.2922, 0.8473], ["Zr", 0.9971, 0.8528, 0.8636], ["O", 0.2658, 0.6062, 0.859], ["Zr", 0.1217, 0.0607, 0.7346], ["Zr", 0.9974, 0.1699, 0.9341], ["O", 0.9681, 0.9772, 0.6489], ["O", 0.1731, 0.3546, 0.6473], ["O", 0.9387, 0.2909, 0.9078], ["O", 0.2282, 0.5116, 0.9134], ["Zr", 0.8399, 0.3955, 0.6797], ["O", 0.6771, 0.3478, 0.9626], ["Zr", 0.2389, 0.4983, 0.6804], ["Ga", 0.7556, 0.5931, 0.722], ["O", 0.1201, 0.9043, 0.7076], ["Zr", 0.6, 0.0884, 0.7399], ["O", 0.142, 0.8303, 0.6473], ["Zr", 0.8325, 0.0284, 0.6756], ["Zr", 0.6843, 0.8274, 0.8756], ["O", 0.6674, 0.3316, 0.6479], ["Zr", 0.3066, 0.2312, 0.8727], ["Zr", 0.2843, 0.6405, 0.7626], ["O", 0.1555, 0.3145, 0.9622], ["O", 0.5082, 0.4912, 0.6458], ["O", 0.9552, 0.1167, 0.8085], ["O", 0.8361, 0.1763, 0.6483], ["O", 0.0338, 0.4075, 0.6971], ["O", 0.6648, 0.8648, 0.6483], ["O", 0.8353, 0.171, 0.9621], ["O", 0.668, 0.8405, 0.9631], ["O", 0.3589, 0.1731, 0.9629], ["Zr", 0.1131, 0.3932, 0.8777], ["O", 0.3285, 0.2163, 0.7243], ["O", 0.1236, 0.2095, 0.8956], ["Zr", 0.8448, 0.3945, 0.9274], ["O", 0.9917, 0.4227, 0.848], ["O", 0.3714, 0.8429, 0.9144], ["O", 0.1783, 0.8169, 0.8693], ["O", 0.6535, 0.2811, 0.7628], ["O", 0.8283, 0.6837, 0.9614], ["Zr", 0.0916, 0.6328, 0.8425], ["Zr", 0.9698, 0.8, 0.6719], ["O", 0.8441, 0.8792, 0.842], ["O", 0.9475, 0.6164, 0.7006], ["O", 0.6728, 0.1304, 0.8149], ["O", 0.3825, 0.4462, 0.6966], ["O", 0.6978, 0.4238, 0.9012], ["O", 0.8439, 0.6145, 0.761], ["O", 0.789, 0.2288, 0.7132], ["O", 0.7932, 0.7665, 0.7022], ["O", 0.8273, 0.6546, 0.6453], ["O", 0.1798, 0.7587, 0.7554], ["Ga", 0.8183, 0.4391, 0.7775], ["O", 0.0474, 0.773, 0.8144], ["Zr", 0.1836, 0.6779, 0.9339], ["Zr", 0.412, 0.5421, 0.9319], ["Zr", 0.9966, 0.2975, 0.736], ["O", 0.3843, 0.0106, 0.8299], ["O", 0.6361, 0.1702, 0.9195], ["O", 0.3471, 0.6694, 0.648], ["O", 0.252, 0.3562, 0.8431], ["Zr", 0.4667, 0.868, 0.6786], ["O", 0.3587, 0.5279, 0.7883], ["Zr", 0.1656, 0.1896, 0.8069], ["O", 0.5638, 0.7129, 0.9108], ["O", 0.8968, 0.6339, 0.8564], ["O", 0.133, 0.2343, 0.7609]]}, "definitions": "The barrier for holes is the channel's valence edge less the insulator's, and that for electrons is the insulator's conduction edge less the channel's. By our own rule, the glass's valence edge passes over one filled level for every 20 anions, which in oxides usually puts it 0.2 to 0.7 eV under the highest, and with nitrogen can put it further. Its conduction edge passes over up to as many empty levels that are spread over fewer than ten atoms.", "run_times": ["r²SCAN and HSE06 on the channel's crystal (8 atoms): 8 s on 16 vCPUs (Intel Xeon).", "melt, quench and vibrations of the glass with PET-MAD, 6 runs (103 atoms): 2,707 to 3,228 s each on 4 vCPUs (AMD EPYC).", "r²SCAN relaxation of the glass in the DFT code, 6 runs (103 atoms): 132 to 308 s each on 16 vCPUs (AMD EPYC).", "levels of the glass in the DFT code, once with HSE06 and twice with dielectric-dependent PBE0, 6 runs (103 atoms): 269 to 403 s each on 16 vCPUs (AMD EPYC, Intel Xeon).", "melt and quench of the insulator on the channel with PET-MAD, 10 runs (283 atoms): 872 to 1,449 s each on 16 vCPUs (AMD EPYC, Intel Xeon).", "r²SCAN relaxation of the stack in the DFT code, 10 runs (379 atoms): 278 to 440 s each on 16 vCPUs (Intel Xeon)."]}